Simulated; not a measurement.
{"formula": "Be2ZnH6", "space_group": "Ibam", "property": "band gap", "method": {"name": "HSE06, without phonons or spin–orbit coupling, but for the values that name the coupling", "program": "dft", "known_error": "In our tests on crystals other than halides to which it gave 4 to 6 eV, HSE06 missed 14 measured band gaps by 0.4 eV on average, nearly always too narrow, and 28 edges of absorption by as much, either way."}, "notes": ["HSE06's band edges were sought on its k-mesh, at points where the ground state's bands lie at or near their edges, and where its own levels pointed to a narrower gap. So a place that symmetry doesn't fix is usually taken from those bands, and is only rough.", "Coordinates of k are in the reciprocal axes of the conventional cell."], "values": {"band_gap_eV": 6.0, "gap_type": "indirect", "valence_top_at": "near k = (0, 0, 0.28)", "conduction_bottom_at": "zone-boundary point k = (0, 1, 0)", "least_direct_gap_eV": 6.08, "least_direct_gap_at": "zone-boundary point k = (0, 1, 0)", "band_gap_with_spin_orbit_eV": 6.0}, "structure": {"cell": {"a": 4.137, "b": 9.422, "c": 8.192}, "sites": [["Be", "8j", 0.1463, 0.1735, 0], ["Zn", "4a", 0, 0, 0.25], ["H", "8j", 0.1989, 0.8094, 0], ["H", "16k", 0.2479, 0.4025, 0.3567]], "relaxed_in": "r²SCAN", "starting_structure": "a calculated one from the Alexandria database"}, "ground_state": {"method": "r²SCAN", "program": "dft", "energy_above_hull_meV_per_atom": 31, "band_gap_eV": 5.17, "magnetic_order": "none"}, "notes_on_the_results": {"notes": ["Spin–orbit coupling doesn't change the gap in r²SCAN on this structure, and so is taken not to change HSE06's."]}, "run_times": {"this_property": ["HSE06 single point with band energies (18 atoms, 45 k-points, bands at 8 k-points): 11 s on 16 vCPUs (Intel Xeon).", "r²SCAN+SOC single point with band energies (18 atoms, 72 k-points, with a search for the band edges over many further k-points): 10 s on 16 vCPUs (Intel Xeon).", "Together these used 5.6 vCPU-minutes.", "Of these, the runs added for a study of the band edges with spin–orbit coupling (methods run: r²SCAN+SOC) used 2.7 vCPU-minutes.", "A calculation may also rest on runs that weren't added for it."]}}